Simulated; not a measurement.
{"formula": "Sc3Ni11Si4", "space_group": "P6_3/mmc", "property": "electric field gradients and quadrupole couplings", "method": {"name": "r²SCAN", "program": "our DFT code", "known_error": "In our tests on 74 crystals, 83 quadrupole couplings of various elements lay typically 10% from the measured ones, and within 25% four times in five, though small ones can be far off."}, "notes": ["The gradients are for atoms at rest. Vzz is the tensor's principal value of largest size. A coupling is the size of eQVzz/h, for the isotope's tabulated quadrupole moment Q (Stone, IAEA, INDC(NDS)-0833, 2021). A site's number counts its element's sites in the structure's order."], "caution": "Some of these results are doubtful; see the notes after them.", "structure": {"cell": {"a": 7.88, "c": 8.259}, "sites": [["Sc", "6h", 0.1973, 0.3946, 0.25], ["Ni", "4f", "1/3", "2/3", 0.0018], ["Ni", "6h", 0.5613, 0.1226, 0.25], ["Ni", "12k", 0.1537, 0.3074, 0.593], ["Si", "2b", 0, 0, 0.25], ["Si", "6g", 0.5, 0, 0]], "relaxed_in": "r²SCAN", "starting_structure": "a calculated one from the Materials Project"}, "values": {"sites": {"Sc": {"Vzz_1e21_V_per_m2": -0.73, "asymmetry": 0.91, "Vzz_axis": "at right angles to c (towards a neighbouring Ni)", "isotope": "45Sc", "quadrupole_coupling_size_MHz": 3.88, "highest_NQR_line_MHz": 0.757}, "Ni1": {"Vzz_1e21_V_per_m2": 0.36, "asymmetry": 0.0, "isotope": "61Ni", "quadrupole_coupling_size_MHz": 1.42, "highest_NQR_line_MHz": 0.71}, "Ni2": {"Vzz_1e21_V_per_m2": 1.64, "asymmetry": 0.45, "isotope": "61Ni", "quadrupole_coupling_size_MHz": 6.42, "highest_NQR_line_MHz": 3.31}, "Ni3": {"Vzz_1e21_V_per_m2": -2.35, "asymmetry": 0.08, "isotope": "61Ni", "quadrupole_coupling_size_MHz": 9.19, "highest_NQR_line_MHz": 4.6}, "Si1": {"Vzz_1e21_V_per_m2": 4.42, "asymmetry": 0.0}, "Si2": {"Vzz_1e21_V_per_m2": -3.02, "asymmetry": 0.92}}}, "ground_state": {"method": "r²SCAN", "program": "our DFT code", "energy_above_hull_meV_per_atom": 85, "magnetic_order": "none"}, "notes_on_the_results": {"notes": ["The gradient at Ni1, Ni2 and Ni3 is less sure than the known error says. In our repeats of gradients over 0.3 × 10²¹ V/m² that passed our other checks, our DFT code's and VASP's sizes differed by over a quarter at 17 of 48 sites of Ni and 12 of 44 of Ir, against 4% of all others.", "At Ni1, Ni2, Ni3, Si1 and Si2, a coarser mesh of k-points may change the gradient by up to a quarter, or by 0.04 × 10²¹ V/m² where it is small.", "Where the asymmetry is near 1, Vzz's sign and axis say little."]}, "run_times": {"this_property": ["Our DFT code, r²SCAN single point with electric field gradients, 2 runs (36 atoms): 25 s (135 k-points) and 40 s (7×7×7 k-mesh) on 16 vCPUs (AMD EPYC)."]}}